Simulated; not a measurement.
{"formula": "C10H24CoN2O16S2", "space_group": "P-1", "property": "orbital make-up of the electronic states", "method": {"name": "r²SCAN+U+rVV10 (U = 2.3 eV on Co), with Löwdin's projections of the states", "program": "our DFT code", "known_error": "In our tests on eleven compounds of Cr to Ni, VASP's U, which acts on other orbitals than our DFT code's, gave the d states 1 to 9 points more of the valence edge, in one made the lowest empty state another band's, and moved the d states' centre up by up to 0.4 eV and the anion's p down by up to 0.6 in the five where those were compared, while another choice of orbitals often changes a share by 10 to 60% of itself."}, "notes": ["Our DFT code projects the states on free atoms' orbitals, made orthogonal by Löwdin's method, and our own script averages over energy, so counts and shares are approximate.", "A shell's centre is the mean energy of the middle 80% of its filled states, over all its element's atoms, and its marks are the means around their 10% and 90% points. Its count includes its share of the bonds, so a formally empty shell has one too.", "What a shell has below the lowest energy that is counted, as in the 2s bands of N, O and F, is left out, so its count can be short.", "Energies are from the valence-band top, and states are counted down to −12 eV. A shell may have gaps between its marks, so its centre is a mean and needn't be a level. Weight in a distant band can pull a mark far out, and the centre too.", "The U lowers the filled states of the shell that it acts on and raises the empty ones, so these figures depend on its size.", "The shares of the highest filled and the lowest empty state are means over any states that are degenerate with them. Those within 0.3 eV can differ, since a flatter band nearby can outweigh that state.", "The rest of the states lies in shells that aren't named, such as most elements' outer s, or in no orbital, as between the atoms. Most metals' empty p shells aren't projected on, so their neighbours' counts and shares take in part of that weight.", "The remaining notes are on the crystal's structure and ground state.", "In our tests on oxides, the gap in r²SCAN with a U missed measured ones by 0.5 eV on average, and was about as often too wide as too narrow.", "r²SCAN+U+rVV10 can choose the wrong magnetic order, or give one to a crystal that really has none."], "caution": "The crystal's structure or ground state is in some doubt; see the notes after the results.", "values": {"filled_shells": {"N 2p": {"electrons_per_atom": 3.3, "centre_eV": -6.22, "lower_mark_eV": -9.9, "upper_mark_eV": -1.7}, "H 1s": {"electrons_per_atom": 0.4, "centre_eV": -6.97, "lower_mark_eV": -9.3, "upper_mark_eV": -4.4}, "Co 3d": {"electrons_per_atom": 7.2, "centre_eV": -2.03, "lower_mark_eV": -5.2, "upper_mark_eV": -0.2}, "C 2p": {"electrons_per_atom": 2.6, "centre_eV": -5.25, "lower_mark_eV": -9.7, "upper_mark_eV": -1.3}, "O 2p": {"electrons_per_atom": 4.9, "centre_eV": -3.96, "lower_mark_eV": -7.8, "upper_mark_eV": -1.4}, "S 3p": {"electrons_per_atom": 1.3, "centre_eV": -6.89, "lower_mark_eV": -8.6, "upper_mark_eV": -4.6}}, "shares_within_0.3_eV_of_the_valence_band_top_percent": {"Co 3d": 59, "O 2p": 26, "C 2p": 9, "N 2p": 3, "the rest": 2}, "shares_within_0.3_eV_of_the_conduction_band_bottom_percent": {"C 2p": 69, "Co 3d": 9, "N 2p": 9, "O 2p": 6, "S 3p": 1, "the rest": 5}, "shares_of_the_highest_filled_state_percent": {"Co 3d": 60, "O 2p": 23, "C 2p": 12, "N 2p": 5, "the rest": 1}, "shares_of_the_lowest_empty_state_percent": {"C 2p": 86, "O 2p": 4, "N 2p": 2, "S 3p": 1, "H 1s": 1, "the rest": 6}, "other_spins_edge_below_the_valence_band_top_eV": 0.13, "other_spins_edge_above_the_conduction_band_bottom_eV": 0.0, "top_and_bottom_have_opposite_spins": true}, "structure": {"cell": {"a": 7.545, "b": 8.234, "c": 8.51, "alpha": 90.92, "beta": 108.77, "gamma": 105.33}, "sites": [["N", "2i", 0.467, 0.3576, 0.7333], ["H", "2i", 0.014, 0.322, 0.4827], ["H", "2i", 0.0013, 0.7158, 0.2389], ["H", "2i", 0.0622, 0.4534, 0.3622], ["H", "2i", 0.0618, 0.8056, 0.7804], ["H", "2i", 0.1599, 0.5559, 0.9076], ["H", "2i", 0.2014, 0.7462, 0.3863], ["H", "2i", 0.1412, 0.0612, 0.463], ["H", "2i", 0.2663, 0.9287, 0.885], ["H", "2i", 0.2963, 0.9866, 0.5733], ["H", "2i", 0.3559, 0.522, 0.5766], ["H", "2i", 0.3627, 0.2504, 0.6588], ["H", "2i", 0.4088, 0.7968, 0.1036], ["Co", "1a", 0, 0, 0], ["C", "2i", 0.2611, 0.3626, 0.0516], ["C", "2i", 0.2648, 0.5322, 0.0192], ["C", "2i", 0.4, 0.6665, 0.1258], ["C", "2i", 0.402, 0.346, 0.206], ["C", "2i", 0.4662, 0.5141, 0.6922], ["O", "2i", 0.0646, 0.3388, 0.3896], ["O", "2i", 0.0687, 0.6728, 0.3425], ["O", "2i", 0.1367, 0.8759, 0.8886], ["O", "2i", 0.142, 0.236, 0.9484], ["O", "2i", 0.2097, 0.0537, 0.5792], ["O", "2i", 0.2211, 0.0411, 0.2411], ["O", "2i", 0.4497, 0.8301, 0.5655], ["O", "2i", 0.503, 0.9211, 0.8553], ["S", "2i", 0.4211, 0.1445, 0.2612]], "relaxed_in": "r²SCAN+U+rVV10 (U = 2.3 eV on Co)", "starting_structure": "a measured one from the Crystallography Open Database"}, "ground_state": {"method": "r²SCAN+U+rVV10", "program": "our DFT code", "energy_above_hull_meV_per_atom": 120, "magnetic_order": "ferromagnetic", "kind_of_order_is_decided_in_this_method": false}, "notes_on_the_results": {"notes": ["The remaining notes are on the crystal's structure and ground state.", "Its volume ends 7% smaller than in the measured structure from which it began. The calculation leaves out thermal and zero-point expansion.", "The magnetic order is undecided, since the lowest states are too close to rank with confidence. The spins lie 7.5 Å or more apart and hardly couple, so they would be paramagnetic at all but the lowest temperatures.", "The electrons with a U may settle in several states, and this is the lowest that a search found in this cell."]}, "run_times": {"this_property": ["Our DFT code, r²SCAN+U+rVV10 single point with density of states (55 atoms, 48 k-points, 392-point k-mesh for the density of states, spin-polarised): 5.5 min on 16 vCPUs (Intel Xeon)."]}}